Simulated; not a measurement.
{"reaction": "PCl2(NMe2) → PCl2 + NMe2", "what": "Loss of NMe2 from dichloro(dimethylamino)phosphine as a radical, in the gas", "ligands": {"NMe2": "dimethylamido"}, "about": "Each species is calculated as one uncharged molecule in vacuum, in its lowest form found, whatever its form in a real solid, liquid or vapour. Molecules are chosen to fill series, and some have never been made.", "series": ["Loss of NMe2 from MCl2(NMe2) as a radical, in the gas", "Loss of X from PCl2X as a radical, in the gas", "Loss of NMe2 from P(NMe2)Z2 as a radical, in the gas"], "method": {"program": "The DFT code, in Gaussian basis sets, with all electrons and scalar relativity (X2C).", "structures": "Shapes, conformers and spins were searched with the learned potential OrbMol-v2. The lowest few of each spin were then relaxed in PBE0-D3(BJ), which also gave the harmonic vibrations. That used x2c-TZVPPall on C and H, and the energies' basis on other atoms.", "energies": "Single points on those structures, each with a search for lower electronic states, in x2c-TZVPPall (quadruple zeta from K on) with added diffuse functions, and with no counterpoise correction. Open shells are unrestricted, and so is a singlet where that lowers it. Each species has the spin that is lowest in ωB97M-V, which is the main method. ωB97M(2) is a double hybrid.", "CCSD(T)": "On restricted Hartree–Fock orbitals, in x2c-TZVPPall, plus MP2's change on going to x2c-QZVPPall with added diffuse functions. Hf to Hg instead have cc-pwCVTZ-PP and cc-pwCVQZ-PP, with core potentials. The valence is correlated, with any shells just under it, and the rest is frozen. It isn't extrapolated to a complete basis.", "thermal_terms": "An ideal gas at 1 bar, of rigid rotors with PBE0-D3(BJ)'s unscaled harmonic vibrations. The entropy of modes under about 100 cm⁻¹ is damped by Grimme's formula. Only one conformer counts, so entropies and free energies of floppy molecules are rough. All the methods share these terms, and the spin–orbit shift.", "charges_and_bond_orders": "Intrinsic charges and spin populations come from the DFT code's own form of intrinsic atomic orbitals, and bond orders are Wiberg–Mayer indices in similar orbitals.", "spin_orbit_coupling": "Only degenerate radicals' first-order lowering is counted, from their PBE0 orbitals, or for a free atom from the DFT code's built-in PBE atom."}, "check_against_measurements": "This reaction counts as unchecked, as the check had too few cases like it. On 36 measured main-group bond enthalpies (nearly all to H, halogens or alkyls, and none of them to Ga or In), ωB97M-V is off by a mean of 10 kJ/mol (3.1%), and passes the marks that were set beforehand.", "check_of_the_search": "Of 139 random reactions that were searched again, with 2.5 times the effort and other random starts, 0 of 263 species and 2 of 32 saddles came out over 4 kJ/mol lower. The largest fall in a barrier was 41 kJ/mol (13%). The reaction enthalpies moved by a mean of 0.1 kJ/mol (0.04%). That leaves out 1 whose repeat hadn't ended.", "products_less_reactants": {"enthalpy_at_298_K_kJ_per_mol": {"ωB97M-V": 306.2, "PBE0-D3(BJ)": 289.1, "r²SCAN-D4": 273.4, "ωB97M(2)": 312.5, "CCSD(T)": 304.9}, "agreement": "The 5 values agree on its sign. They span 39 kJ/mol, or 13% of ωB97M-V's.", "its_parts_kJ_per_mol": {"ωB97M-V electronic energy": 320.6, "spin–orbit shift": 0.0, "PBE0-D3(BJ) zero-point energy": -17.1, "heating to 298 K": 2.8}, "PBE0-D3(BJ)_entropy_at_298_K_J_per_mol_K": 182, "ωB97M-V_Gibbs_energy_at_1_bar_kJ_per_mol": {"298 K": 252, "500 K": 215, "700 K": 178}, "D3(BJ)_dispersion's_part_of_PBE0's_value_kJ_per_mol": 14.7}, "the_broken_bond_in_PBE0-D3(BJ)": {"ligand": "NMe2", "distances_Å": {"P–N": 1.656}, "bond_order": 1.03, "relaxed_force_constant_N_per_m": 416, "ligand's_intrinsic_charge_e": -0.19, "ligand's_Bader_charge_e": -0.64, "electronic_energy_to_part_the_unrelaxed_fragments_kJ_per_mol": 312, "their_relaxation_afterwards_kJ_per_mol": {"the rest": -7, "the ligand": -4}}, "ceilings_on_the_rate": {"method": "A rough ceiling, as no path was searched: the equilibrium constant, times the rate at which the two products would rejoin if every collision of hard spheres 5 Å across did so, and at most kT/h. A barrier to rejoining, a change of spin or the need to line up makes the real rate lower, perhaps by powers of ten. It's the forward rate alone, in the high-pressure limit, so a small molecule at a reactor's pressure can be far slower, and a surface far faster. The rates aren't checked against measurements, and an error of 10 kJ/mol changes one 8-fold at 300 °C. The methods share their entropies, whose error can be tenfold too, and isn't in the spread.", "200 °C": {"log10_of_the_rate_per_s": {"ωB97M-V": -14.4, "PBE0-D3(BJ)": -12.5, "r²SCAN-D4": -10.8, "ωB97M(2)": -15.1, "CCSD(T)": -14.3}, "spread_across_methods_in_powers_of_ten": 4.3, "in_ωB97M-V": {"set_by": "the products' parting", "ΔH_kJ_per_mol": 305, "log10_of_the_prefactor_of_exp(−ΔH/RT)_per_s": 19.3}}, "300 °C": {"log10_of_the_rate_per_s": {"ωB97M-V": -8.5, "PBE0-D3(BJ)": -7.0, "r²SCAN-D4": -5.6, "ωB97M(2)": -9.1, "CCSD(T)": -8.4}, "spread_across_methods_in_powers_of_ten": 3.6, "in_ωB97M-V": {"set_by": "the products' parting", "ΔH_kJ_per_mol": 304, "log10_of_the_prefactor_of_exp(−ΔH/RT)_per_s": 19.2}}, "400 °C": {"log10_of_the_rate_per_s": {"ωB97M-V": -4.4, "PBE0-D3(BJ)": -3.1, "r²SCAN-D4": -1.9, "ωB97M(2)": -4.9, "CCSD(T)": -4.3}, "spread_across_methods_in_powers_of_ten": 3.0, "in_ωB97M-V": {"set_by": "the products' parting", "ΔH_kJ_per_mol": 303, "log10_of_the_prefactor_of_exp(−ΔH/RT)_per_s": 19.1}}}, "species": [{"species": "PCl2(NMe2)", "name": "dichloro(dimethylamino)phosphine", "formula": "C2H6Cl2NP", "spin": "singlet", "starts_relaxed": {"by the learned potential": 24, "by DFT, until clearly higher": 1}, "in_PBE0-D3(BJ)": {"bonds_to_the_centre": [{"ligand": "Cl", "count": 1, "distances_Å": {"P–Cl": 2.067}, "bond_order": 0.88, "relaxed_force_constant_N_per_m": 206, "ligand's_intrinsic_charge_e": -0.28}, {"ligand": "Cl", "count": 1, "distances_Å": {"P–Cl": 2.101}, "bond_order": 0.81, "relaxed_force_constant_N_per_m": 181, "ligand's_intrinsic_charge_e": -0.33}, {"ligand": "NMe2", "count": 1, "distances_Å": {"P–N": 1.656}, "bond_order": 1.03, "relaxed_force_constant_N_per_m": 416, "ligand's_intrinsic_charge_e": -0.19}], "angles_degrees": {"Cl–P–Cl": [97], "Cl–P–N": [101, 104]}, "centre's_charge_e": {"intrinsic": 0.8, "Bader": 1.8}, "dipole_moment_D": 3.25, "highest_filled_level_eV": -7.46, "orbital_gap_eV": 6.64, "zero_point_energy_kJ_per_mol": 227.5, "entropy_at_298_K_J_per_mol_K": 384, "strongest_harmonic_infrared_bands_[cm⁻¹,km/mol]": [[461, 139], [529, 70], [1010, 138], [1237, 48], [3027, 48]], "atoms_Å": "P 0.000 0.000 0.000; Cl -1.101 1.527 -0.856; Cl -0.742 -1.564 -1.191; C 1.791 0.519 -2.028; N 1.502 0.304 -0.628; C 2.623 -0.178 0.156; H 2.065 -0.418 -2.524; H 2.622 1.223 -2.124; H 0.922 0.939 -2.530; H 2.315 -0.337 1.191; H 3.426 0.563 0.146; H 3.015 -1.123 -0.237"}}, {"species": "PCl2", "name": "phosphorus dichloride", "formula": "Cl2P", "spin": "doublet", "⟨S²⟩_in_ωB97M-V": 0.753, "starts_relaxed": {"by the learned potential": 8, "by DFT, until clearly higher": 3}, "in_PBE0-D3(BJ)": {"bonds_to_the_centre": [{"ligand": "Cl", "count": 2, "distances_Å": {"P–Cl": 2.034}, "bond_order": 1.05, "relaxed_force_constant_N_per_m": 269, "ligand's_intrinsic_charge_e": -0.21}], "angles_degrees": {"Cl–P–Cl": [102]}, "centre's_charge_e": {"intrinsic": 0.42, "Bader": 1.13}, "centre's_intrinsic_spin_population": 0.84, "dipole_moment_D": 0.57, "highest_filled_level_eV": -6.64, "orbital_gap_eV": 3.46, "zero_point_energy_kJ_per_mol": 7.6, "entropy_at_298_K_J_per_mol_K": 287, "strongest_harmonic_infrared_bands_[cm⁻¹,km/mol]": [[207, 1], [524, 145], [534, 38]], "atoms_Å": "P 0.000 0.000 0.000; Cl -0.631 -0.293 1.912; Cl 1.690 -1.129 -0.078"}}, {"species": "NMe2", "name": "dimethylaminyl radical", "formula": "C2H6N", "smiles": "C[N]C", "spin": "doublet", "⟨S²⟩_in_ωB97M-V": 0.754}], "run_times": ["search over shapes, conformers and spins, with the learned potential OrbMol-v2, 3 runs (3 to 12 atoms): 11 to 36 s each on 4 vCPUs (AMD EPYC).", "PBE0-D3(BJ) relaxations and vibrations, in the DFT code, 3 runs (3 to 12 atoms): 16 to 141 s each on 4 vCPUs (AMD EPYC).", "single points in four functionals, with PBE0's charges and bond orders, in the DFT code, 3 runs (3 to 12 atoms): 11 to 106 s each on 4 vCPUs (AMD EPYC).", "CCSD(T) in a triple-zeta basis, and MP2 in a quadruple-zeta one, in the DFT code (12 atoms): 69 s on 16 vCPUs (AMD EPYC).", "CCSD(T) in a triple-zeta basis, and MP2 in a quadruple-zeta one, in the DFT code (3 atoms): 9 s on 4 vCPUs (AMD EPYC).", "CCSD(T) in a triple-zeta basis, and MP2 in a quadruple-zeta one, in the DFT code (9 atoms): 28 s on 8 vCPUs (AMD EPYC).", "PBE0-D3(BJ) single points of the two unrelaxed fragments, in the DFT code (3 atoms): 7 s on 4 vCPUs (AMD EPYC)."]}